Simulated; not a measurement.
{"formula": "Cu8Ga3", "space_group": "C2/m", "property": "relaxed structure and formation energy", "method": {"name": "r²SCAN", "program": "dft", "known_error": "On alloys and other crystals with few anions or none in our tests, it missed measured formation enthalpies by 0.05 eV per atom and volumes by 1.5% on average. Its competing phases and elements may have used any of our builds. Put on one zero, their energies agreed within 0.13 meV per atom in nine of ten, but about one magnetic run in fifty ended in another state."}, "notes": ["A learned potential took the relaxation's first steps, and DFT finished it. No distortion of lower symmetry was looked for, except any that an order of spins or orbitals brings, so the crystal may be unstable against one.", "The hull is built from a list of measured and predicted phases of these elements, in the same method. Most of those were relaxed by a learned potential and then loosely by DFT, which in a few left the potential's cell as it was.", "In our tests the cohesive energies of 22 transition metals missed by 0.4 eV per atom on average, and a compound carries its elements' errors in proportion.", "The states at the Fermi level are averaged over about 0.1 eV.", "A label such as Cu1 counts that element's sites, in the structure's order.", "The formation energy is relative to fcc Cu and α-Ga.", "Our list of phases has no other structure of this formula, so none was compared."], "structure": {"cell": {"a": 8.184, "b": 3.643, "c": 9.334, "beta": 104.82}, "sites": [["Cu", "4i", 0.179, 0, 0.2719], ["Cu", "4i", 0.2753, 0, 0.9116], ["Cu", "4i", 0.3659, 0, 0.5469], ["Cu", "4i", 0.4535, 0, 0.1821], ["Ga", "2a", 0, 0, 0], ["Ga", "4i", 0.0992, 0, 0.6421]], "relaxed_in": "r²SCAN", "before_relaxation": {"source": "a calculated one from the Alexandria database", "space_group": "C2/m", "cell": {"a": 8.303, "b": 3.707, "c": 9.395, "beta": 104.32}, "sites": [["Cu", "4i", 0.1789, 0, 0.2719], ["Cu", "4i", 0.2758, 0, 0.9117], ["Cu", "4i", 0.3657, 0, 0.5469], ["Cu", "4i", 0.4537, 0, 0.1819], ["Ga", "2a", 0, 0, 0], ["Ga", "4i", 0.0993, 0, 0.6428]]}}, "values": {"formation_energy_eV_per_atom": -0.095, "energy_above_hull_meV_per_atom": 14, "cohesive_energy_eV_per_atom": 3.7, "band_gap_eV": 0.0, "states_at_fermi_level_per_eV_per_atom": 0.27, "unenhanced_sommerfeld_coefficient_mJ_per_K2_per_mol_of_atoms": 0.63, "density_g_per_cm3": 8.86, "volume_Å3_per_atom": 12.23, "magnetic_order": "none", "dimensions_of_bonding": 3, "is_polar": false, "nearest_neighbours_Å": {"Cu–Ga": 2.55}, "neighbours": {"Cu1": "4 Ga (2 at 2.55, 1 at 2.59 and 1 at 2.60 Å) and 8 Cu (4 at 2.58, 3 at 2.59 and 1 at 2.63 Å) [cuboctahedron]", "Cu2": "4 Ga (1 at 2.56, 2 at 2.57 and 1 at 2.59 Å) and 8 Cu at 2.56 to 2.60 Å [cuboctahedron]", "Cu3": "5 Ga (1 at 2.56, 2 at 2.60 and 2 at 2.62 Å) and 7 Cu at 2.56 to 2.63 Å [cuboctahedron]", "Cu4": "4 Ga (2 at 2.56 and 2 at 2.58 Å) and 8 Cu at 2.57 to 2.60 Å [cuboctahedron]", "Ga1": "12 Cu (4 at 2.57, 4 at 2.58 and 4 at 2.59 Å) [cuboctahedron]", "Ga2": "11 Cu at 2.55 to 2.62 Å and 1 Ga at 2.73 Å [cuboctahedron]"}, "lowest_mixture_of_other_formulas": [{"formula": "Cu3Ga", "space_group": "P6_3/mmc", "share_of_atoms": 0.606, "formation_energy_eV_per_atom": -0.105, "structure_is_from": "the Materials Project"}, {"formula": "Cu9Ga4", "space_group": "P-43m", "share_of_atoms": 0.394, "formation_energy_eV_per_atom": -0.118, "structure_is_from": "the Materials Project"}], "energy_above_that_mixture_meV_per_atom": 14}, "notes_on_the_results": {"notes": ["The relaxed crystal is itself among the listed phases, one from Alexandria.", "No lower state came from starting with parallel spins."]}, "run_times": {"relaxation_and_ground_state": ["The learned potential PET-MAD, first guess at the structure, which DFT may not use (11 atoms): 15 s on 4 vCPUs (AMD EPYC).", "r²SCAN single point, 2 runs (11 atoms): 16 s (80 k-points, spin-polarised) and 17 s (288 k-points, light settings) on 4 vCPUs (AMD EPYC).", "r²SCAN single point, 3 runs (11 atoms): from 11 s (288 k-points, spin-polarised, light settings) to 20 s (784 k-points) on 16 vCPUs (AMD EPYC), summing to 44 s.", "r²SCAN relaxation, 2 runs (11 atoms): 19 s (300 k-points, 6 steps) and 39 s (784 k-points, 8 steps) on 16 vCPUs (AMD EPYC).", "r²SCAN single point with band energies (11 atoms, 384 k-points, bands at 432 k-points): 21 s on 16 vCPUs (AMD EPYC).", "Together these used 36 vCPU-minutes."]}}